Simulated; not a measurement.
{"film": "amorphous In–Ga–Zn oxide (In:Ga:Zn = 5:1:6)", "defect": "one H in an oxygen vacancy", "method": "Plane-wave PAW DFT in VASP 6.6.1, with the potentials In_d, Ga_d_GW, Zn, O and H, at 450 eV, in a periodic amorphous cell of about 72 metal atoms, made self-consistent at the one k-point (¼, ¼, ¼). Each run begins with a rough one in PBEsol, which in a charged cell gives a BRMIX warning, as it starts from neutral atoms. Every run is a single point at a structure that r²SCAN relaxed in our DFT code, in a cell that a learned potential had quenched. A defect's structure is a minimum from a search about one site. It needn't be the lowest there, nor its charge the stable one. The cell has one defect for about 100 O, and a uniform background cancels any charge. Its O are matched to the perfect film's by the least movement, which also names any vacant site, and a distance from the defect is from the nearest of that site and its H. r²SCAN and LAK are meta-GGAs, and HSE06 is a screened hybrid. A hyperfine coupling, as ESR or ENDOR sees it, is between the cell's one unpaired electron and a nucleus, with the atoms at rest, scalar relativity and no spin–orbit coupling. It has an isotropic (Fermi contact) part and a dipolar one, and its principal values include both. The core's polarisation is included for O, and left out for the metals. The nuclear g-factors are 5.586 for ¹H, −0.758 for ¹⁷O, 1.231 for ¹¹⁵In, 1.344 for ⁶⁹Ga and 0.350 for ⁶⁷Zn, from PySCF's table. An atom's spin is that within its own sphere, so the atoms' spins add up to less than one, and H's small sphere holds only about 37% of a neutral H atom's. The spread is the share of the atoms over which the spin lies, by the participation ratio of their spins' sizes. The pattern's standard deviation is that in field of all the ESR lines together, resolved splittings included, from the couplings of all the cell's In, Ga and H, taken as those isotopes, over all directions, at a g of 2 and in a much greater field. It isn't one line's width, and where one nucleus gives most of it, ESR may see separate lines. In, Ga and Zn count as bonded to O within 2.65, 2.35 and 2.5 Å, and to H within 2.45, 2.2 and 2.25, and H to O within 1.3.", "film's_making": "The film is modelled by 7 cubic, periodic and stoichiometric cells of 162 atoms, with no surface and no hydrogen of their own. A learned potential cooled each from a melt, at 10 K/ps from 1,900 to 700 K, at no pressure. 1 more of this film's cells was dropped for beginning to crystallise. r²SCAN relaxed the cells to zero pressure, though a cube keeps a shear stress of about 1 GPa, and aged them: it put a vacancy (neutral, and +2) or a proton at each O, or a hydride beside each metal atom, relaxed, undid that and relaxed again, and kept any form that was over 0.04 eV lower with no O–O or metal–metal bond. A wider search can still find lower ones. A sputtered or ALD film isn't made so, and its structure may differ.", "known_errors": "Such a form is almost never the stable one, and many sites have none. Of about 2,100, 99% lay over the mean of the two neighbouring charges in HSE06, and a neutral H atom by 1.7 to 3.2 eV. In eight small radicals in r²SCAN, each element's largest principal values were on average within 3% of those of PySCF with all electrons. In another, whose spin lies in a p orbital of O, r²SCAN's isotropic part there was 50% too large, and HSE06's 4%. At a Zn with spin in its d shell, the core's term that is left out can exceed the isotropic coupling. In six defects' cells in r²SCAN, four k-points moved the largest isotropic coupling by at most 3%, though in three the gap closed, so a larger cell, which wasn't tried, might not hold the electron so. LAK's and HSE06's values are at r²SCAN's structure, and would differ at their own. No second code has repeated a film.", "lab_check": "Against the largest principal values at ten nuclei, of interstitial Zn in ZnSe, H in CaF₂, muonium in MgO and the radicals ZnH, GaO and InO, HSE06's median miss was 5%, with eight within 30%, which passes our bars of 15% and three quarters. r²SCAN's was 5%, and LAK's 6%. But the only Ga and In among them, in GaO and InO, were 46 and 68% too small in HSE06, 30 and 44% in r²SCAN, and 10 and 12% in LAK. We found no measured coupling of a vacancy, or in a film.", "series": "Hyperfine couplings: single H atoms in oxygen vacancies in amorphous In–Ga–Zn oxide (In:Ga:Zn = 5:1:6)", "cell": {"name": "cell 5, site 148", "atoms_with_no_defect": "In30 Ga6 Zn36 O90", "side_Å": 12.78, "film's_density_g/cm³": 6.14}, "charge": "0", "hydrogen_is": "H on metal", "metals_about_the_vacant_site_in_the_perfect_film": "In2Zn2", "atoms_within_4_Å_of_the_defect_or_described_below,_by_their_numbers_in_this_cell,_xyz_in_Å": "the vacant site: -2.34 -0.79 1.18; H 161: 0.00 0.00 0.00; In 26: -0.45 -1.63 0.56; O 147: -0.94 -0.50 2.35; In 19: -3.93 -1.33 0.18; Zn 68: -1.84 1.13 1.46; Ga 30: -1.07 0.35 -1.95; O 151: -0.81 -1.50 -1.77; O 140: -1.91 1.42 -0.64; O 133: 1.94 0.70 1.44; Zn 38: -2.00 -1.33 3.76; O 145: 2.14 -0.92 -1.47; Zn 56: 2.57 -1.07 0.52; O 132: -1.45 -3.45 0.72; O 114: -0.24 2.10 1.95; Ga 31: 0.66 0.50 2.79; O 95: 0.32 1.53 -2.49; O 148: -3.90 -0.94 3.70; O 130: 1.40 -2.57 0.85; O 91: -3.56 2.03 1.63; Ga 33: 0.93 -2.11 -2.21; O 128: -5.58 -0.44 1.21; In 3: 2.48 1.13 -1.91; Zn 42: 1.31 2.93 1.08; Zn 67: -0.86 3.01 -1.39; O 111: -4.74 -3.22 0.18; O 107: -4.21 -1.22 -1.84; O 122: -1.24 -3.14 3.73; Zn 40: -5.32 1.29 2.24; Ga 34: -1.52 -4.32 2.34; O 152: -2.26 1.52 4.22; In 25: -6.06 -1.78 -2.86; In 17: 5.76 -1.98 1.77", "electrons": "one more than O²⁻, OH⁻, H⁻ and H₂ need", "spin's_spread": {"r²SCAN": 0.031, "LAK": 0.03, "HSE06": 0.026}, "atom_with_the_most_spin_in_its_sphere": {"r²SCAN": "In 19", "LAK": "In 19", "HSE06": "In 19"}, "nuclei,_which_are_any_H_and_the_atoms_with_the_most_spin_or_contact_density": [{"nucleus": "¹H of atom 161", "neighbours_(and_how_many_O_each_metal_has)": "In at 1.78 Å (4 O); nearest O at 2.45 and 2.47 Å", "spin_in_s,_p_and_d": {"r²SCAN": "0.018 0.000 0.000", "LAK": "0.016 0.000 0.000", "HSE06": "0.016 0.000 0.000"}, "isotropic_coupling_MHz": {"r²SCAN": 69.9, "LAK": 60.4, "HSE06": 60.1}, "principal_values_MHz": {"r²SCAN": [68.7, 69.0, 71.9], "LAK": [59.1, 59.5, 62.5], "HSE06": [58.8, 59.1, 62.5]}}, {"nucleus": "¹¹⁵In of atom 19", "neighbours": "O at 2.05, 2.05 and 2.14 Å; nearest metal Zn at 3.34 Å", "from_the_defect_Å": 1.96, "in_the_perfect_film": "O at 2.03, 2.03, 2.05 and 2.10 Å; nearest metal Zn at 3.31 Å", "moved_from_there_Å": 0.1, "spin_in_s,_p_and_d": {"r²SCAN": "0.149 0.117 -0.004", "LAK": "0.159 0.122 -0.009", "HSE06": "0.172 0.115 0.000"}, "isotropic_coupling_MHz": {"r²SCAN": 4655, "LAK": 4913, "HSE06": 4842}, "principal_values_MHz": {"r²SCAN": [4538, 4541, 4885], "LAK": [4791, 4793, 5157], "HSE06": [4720, 4723, 5084]}}, {"nucleus": "¹⁷O of atom 107", "neighbours_(and_how_many_O_each_metal_has)": "In at 2.05 Å (3 O), In at 2.10 Å (6 O), In at 2.19 Å (6 O)", "from_the_defect_Å": 3.58, "in_the_perfect_film": "In at 2.03 Å (4 O), In at 2.09 Å (5 O), In at 2.22 Å (6 O)", "moved_from_there_Å": 0.04, "spin_in_s,_p_and_d": {"r²SCAN": "0.004 0.067 0.000", "LAK": "0.004 0.069 0.000", "HSE06": "0.005 0.066 0.000"}, "isotropic_coupling_MHz": {"r²SCAN": -35.9, "LAK": -38.9, "HSE06": -36.6}, "principal_values_MHz": {"r²SCAN": [-22.7, -23.1, -62.0], "LAK": [-26.3, -26.6, -63.7], "HSE06": [-23.3, -23.9, -62.6]}}, {"nucleus": "¹⁷O of atom 128", "neighbours_(and_how_many_O_each_metal_has)": "Zn at 2.03 Å (4 O), In at 2.14 Å (3 O), In at 2.17 Å (5 O), In at 2.21 Å (6 O)", "from_the_defect_Å": 3.26, "in_the_perfect_film": "Zn at 2.03 Å (4 O), In at 2.10 Å (4 O), In at 2.18 Å (5 O), In at 2.20 Å (6 O)", "moved_from_there_Å": 0.01, "spin_in_s,_p_and_d": {"r²SCAN": "0.005 0.044 0.000", "LAK": "0.005 0.047 0.000", "HSE06": "0.005 0.043 0.000"}, "isotropic_coupling_MHz": {"r²SCAN": -43.6, "LAK": -44.4, "HSE06": -45.5}, "principal_values_MHz": {"r²SCAN": [-34.8, -34.9, -61.1], "LAK": [-35.6, -35.9, -61.8], "HSE06": [-36.5, -36.7, -63.1]}}, {"nucleus": "¹¹⁵In of atom 26", "neighbours": "O at 2.08, 2.10, 2.18 and 2.35 Å; H at 1.78 Å; nearest metal Zn at 3.07 Å", "from_the_defect_Å": 1.78, "in_the_perfect_film": "O at 2.07, 2.11, 2.12, 2.12 and 2.14 Å; nearest metal Zn at 3.13 Å", "moved_from_there_Å": 0.26, "spin_in_s,_p_and_d": {"r²SCAN": "-0.004 0.005 0.008", "LAK": "-0.005 0.003 0.008", "HSE06": "-0.003 0.006 0.007"}, "isotropic_coupling_MHz": {"r²SCAN": -115, "LAK": -130, "HSE06": -104}, "principal_values_MHz": {"r²SCAN": [-97, -121, -127], "LAK": [-113, -136, -141], "HSE06": [-84, -111, -116]}}, {"nucleus": "¹¹⁵In of atom 25", "neighbours": "O at 2.07, 2.15, 2.19, 2.19, 2.20 and 2.48 Å; nearest metal Zn at 2.91 Å", "from_the_defect_Å": 5.59, "in_the_perfect_film": "O at 2.08, 2.14, 2.19, 2.21, 2.22 and 2.38 Å; nearest metal Zn at 2.93 Å", "moved_from_there_Å": 0.05, "spin_in_s,_p_and_d": {"r²SCAN": "0.002 0.002 0.002", "LAK": "0.001 0.002 0.001", "HSE06": "0.002 0.002 0.001"}, "isotropic_coupling_MHz": {"r²SCAN": 47.1, "LAK": 41.3, "HSE06": 43.7}, "principal_values_MHz": {"r²SCAN": [43.9, 44.3, 52.9], "LAK": [38.0, 38.3, 47.7], "HSE06": [40.6, 40.9, 49.7]}}, {"nucleus": "¹¹⁵In of atom 17", "neighbours": "O at 2.08, 2.11, 2.14, 2.17 and 2.20 Å; nearest metal Zn at 3.06 Å", "from_the_defect_Å": 4.86, "in_the_perfect_film": "O at 2.09, 2.11, 2.13, 2.18 and 2.18 Å; nearest metal Zn at 3.04 Å", "moved_from_there_Å": 0.01, "spin_in_s,_p_and_d": {"r²SCAN": "0.001 0.001 0.000", "LAK": "0.001 0.001 0.000", "HSE06": "0.001 0.001 0.000"}, "isotropic_coupling_MHz": {"r²SCAN": 33.4, "LAK": 23.3, "HSE06": 30.0}, "principal_values_MHz": {"r²SCAN": [32.2, 32.2, 35.8], "LAK": [22.1, 22.2, 25.5], "HSE06": [28.7, 28.7, 32.5]}}], "ESR_pattern's_standard_deviation_mT": {"whole": {"r²SCAN": 478.1, "LAK": 504.7, "HSE06": 497.3}, "without_the_nucleus_that_adds_most": {"r²SCAN": 14.3, "LAK": 14.9, "HSE06": 12.8}}, "run_times": ["r²SCAN single point with spin, and hyperfine couplings, in VASP (162 atoms): 2,200 s on 16 vCPUs (AMD EPYC).", "LAK single point with spin, and hyperfine couplings, in VASP (162 atoms): 1,529 s on 16 vCPUs (Intel Xeon).", "HSE06 single point with spin, and hyperfine couplings, in VASP (162 atoms): 3,291 s on 32 vCPUs (Intel Xeon)."]}